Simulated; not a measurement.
{"formula": "MnPt2Au", "space_group": "P4/mmm", "property": "magnetic ground state among collinear orders", "method": {"name": "r²SCAN", "program": "dft", "known_error": "On metals of V to Ni other than oxides and halides in our tests, it told rightly whether a magnet has a net moment or is an antiferromagnet in 82 of 96, made strong magnets' net moments 14% too large on average, and gave moments to 13 of 22 that have no magnetic order. Its competing phases and elements may have used any of our builds. Put on one zero, their energies agreed within 0.13 meV per atom in nine of ten, but about one magnetic run in fifty ended in another state."}, "notes": ["The moments are spins alone, and a site's is that within a sphere whose radius is about 0.4 of its atom's shortest bond.", "The values with spin–orbit coupling rest on a further run, with no atom moved and the spins started along c. All the others leave it out.", "The polarisation is averaged over about 0.1 eV.", "Moments that are too large can reverse the polarisation's sign, as they do in iron.", "In our tests r²SCAN made most magnetic metals' net moments too large, a few by over half. A weak moment can be several times too large, and even a large one may not be real."], "caution": "Some of these results are doubtful; see the notes after them.", "values": {"magnetic_order": "ferromagnetic", "kind_of_order_is_decided_in_this_method": false, "net_moment_μB_per_formula_unit": 4.5, "magnetisation_T": 0.84, "site_moments_μB": {"Mn": 4.18, "Pt": 0.14, "Au": 0.06}, "spin_polarisation_at_fermi_level_percent": 3, "with_spin_orbit": {"sizes_of_spin_moments_μB": {"Mn": 4.17}, "net_spin_moment_μB_per_formula_unit": 4.49}, "without_it_on_the_same_k_points": {"sizes_of_spin_moments_μB": {"Mn": 4.19}, "net_spin_moment_μB_per_formula_unit": 4.51}, "list_of_orders": [{"order": "spins opposed in none of the Mn–Mn pairs at 3.93 Å and half at 3.98 Å", "energy_meV_per_magnetic_atom": -2.1}, {"order": "parallel spins", "energy_meV_per_magnetic_atom": 0}, {"order": "spins opposed in half of the Mn–Mn pairs at 3.93 Å and half at 3.98 Å", "energy_meV_per_magnetic_atom": 10.3}, {"order": "spins opposed in none of the Mn–Mn pairs at 3.93 Å and all at 3.98 Å", "energy_meV_per_magnetic_atom": 14.6}, {"order": "spins opposed in all of the Mn–Mn pairs at 3.93 Å and half at 3.98 Å", "energy_meV_per_magnetic_atom": 17.8}]}, "structure": {"cell": {"a": 3.978, "c": 3.934}, "sites": [["Mn", "1a", 0, 0, 0], ["Pt", "2e", 0, 0.5, 0.5], ["Au", "1c", 0.5, 0.5, 0]], "relaxed_in": "r²SCAN", "starting_structure": "a calculated one from the Alexandria database"}, "ground_state": {"method": "r²SCAN", "program": "dft", "energy_above_hull_meV_per_atom": 38}, "notes_on_the_results": {"notes": ["By their coarse meshes of k-points, the list's energies can be several meV off.", "The magnetic order is undecided, since the lowest states are too close to rank with confidence. One of them has opposed spins and no net moment, and the values are for another.", "This is the lowest state found from eight collinear starts. The list's distances and energies, per Mn, are from rougher runs with fewer k-points, on the structure relaxed from parallel spins. With the two compared states relaxed and with the full k-points, the best other state lies 2.5 meV per Mn higher. The list leaves out further states, from +28 up."]}}